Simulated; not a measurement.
{"formula": "Mg2TiGa", "space_group": "P4/mmm", "property": "relaxed structure and formation energy", "method": {"name": "r²SCAN", "program": "dft", "known_error": "On alloys and other crystals with few anions or none in our tests, it missed measured formation enthalpies by 0.05 eV per atom and volumes by 1.5% on average. Its competing phases and elements may have used any of our builds. Put on one zero, their energies agreed within 0.13 meV per atom in nine of ten, but about one magnetic run in fifty ended in another state."}, "notes": ["A learned potential took the relaxation's first steps, and DFT finished it. No distortion of lower symmetry was looked for, except any that an order of spins or orbitals brings, so the crystal may be unstable against one.", "The hull is built from a list of measured and predicted phases of these elements, in the same method. Most of those were relaxed by a learned potential and then loosely by DFT, which in a few left the potential's cell as it was.", "In our tests the cohesive energies of 22 transition metals missed by 0.4 eV per atom on average, and a compound carries its elements' errors in proportion.", "The states at the Fermi level are averaged over about 0.1 eV.", "The formation energy is relative to hcp Mg, ω-Ti (lower in r²SCAN than its usual form) and α-Ga.", "Our list of phases has no other structure of this formula, so none was compared.", "r²SCAN can give a metal moments that are too large, or that the real one lacks, and can choose the wrong order."], "values": {"formation_energy_eV_per_atom": -0.178, "energy_above_hull_meV_per_atom": 85, "cohesive_energy_eV_per_atom": 2.91, "band_gap_eV": 0.0, "states_at_fermi_level_per_eV_per_atom": 0.22, "unenhanced_sommerfeld_coefficient_mJ_per_K2_per_mol_of_atoms": 0.51, "density_g_per_cm3": 3.84, "volume_Å3_per_atom": 17.99, "magnetic_order": "antiferromagnetic", "kind_of_order_is_decided_in_this_method": true, "net_moment_μB_per_formula_unit": 0.0, "dimensions_of_bonding": 3, "is_polar": false, "nearest_neighbours_Å": {"Mg–Mg": 2.9, "Ti–Ga": 2.9}, "neighbours": {"Mg": "4 Mg at 2.90 Å, 4 Ti at 2.96 Å and 4 Ga at 2.96 Å [cuboctahedron]", "Ti": "4 Ga at 2.90 Å and 8 Mg at 2.96 Å [cuboctahedron]", "Ga": "4 Ti at 2.90 Å and 8 Mg at 2.96 Å [cuboctahedron]"}, "lowest_mixture_of_other_formulas": [{"formula": "TiGa", "space_group": "P4/mmm", "share_of_atoms": 0.5, "formation_energy_eV_per_atom": -0.527, "structure_is_from": "the Materials Project"}, {"formula": "Mg", "share_of_atoms": 0.5}], "energy_above_that_mixture_meV_per_atom": 85}, "structure": {"cell": {"a": 4.105, "c": 4.27}, "sites": [["Mg", "2e", 0, 0.5, 0.5], ["Ti", "1a", 0, 0, 0], ["Ga", "1c", 0.5, 0.5, 0]], "relaxed_in": "r²SCAN", "before_relaxation": {"source": "a calculated one from the Alexandria database", "space_group": "P4/mmm", "cell": {"a": 4.076, "c": 4.347}, "sites": [["Mg", "2e", 0, 0.5, 0.5], ["Ti", "1a", 0, 0, 0], ["Ga", "1c", 0.5, 0.5, 0]]}}, "notes_on_the_results": {"notes": ["Its electrons could fill whole bands, but these overlap the next by at least 1.46 eV."]}, "run_times": {"relaxation_and_ground_state": ["The learned potential PET-MAD, first guess at the structure, which DFT may not use (4 atoms): 13 s on 4 vCPUs (Intel Xeon).", "r²SCAN single point, 9 runs: from 4 s (4 atoms, 432 k-points, light settings) to 15 s (8 atoms, 576 k-points, spin-polarised) on 4 vCPUs (AMD EPYC), summing to 70 s.", "r²SCAN relaxation (4 atoms, 500 k-points, spin-polarised, 5 steps): 15 s on 4 vCPUs (AMD EPYC).", "r²SCAN relaxation, 2 runs (spin-polarised): 6 s (8 atoms, 294 k-points, 5 steps) and 14 s (4 atoms, 2,816 k-points, 4 steps) on 16 vCPUs.", "r²SCAN single point with band energies (8 atoms, 576 k-points, bands at 160 k-points, spin-polarised): 11 s on 16 vCPUs (AMD EPYC).", "Together these used 15 vCPU-minutes."]}}